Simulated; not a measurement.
{"material": "amorphous Ge₂₀Se₆₄S₁₆", "family": "selector and phase-change alloys", "design": {"base": "Se", "second": "Ge", "second_percent": 20, "third": "S", "third_percent": 16, "fourth": null, "fourth_percent": 0}, "nominal_atomic_percent": {"Ge": 20.0, "S": 16.0, "Se": 64.0}, "method": "One cell of this glass, which learned potentials quenched from the melt and DFT then relaxed. One cell's values scatter about the glass's. The melts were cooled under a load, which was chosen to bring six trial glasses near their measured densities. So fast a quench leaves more disorder than a real glass has, and the composition may really crystallise or unmix. VASP then calculated the cells in r²SCAN+rVV10 at one k-point, without spin. A cell counts as relaxed if no force is over 0.15 eV/Å. A learned potential proposes how the ions follow a strain or a field, and directions in which it slides are pinned. That can leave one cell's modulus a fifth too high. The moduli are Voigt's averages, an upper bound. Neighbours are counted within 0.4 Å of the sum of their covalent radii but not across four-membered rings, and their means are over the atoms. The mean bond length averages each kind of bond's median. The formation energy is from the elements' crystals and molecules, whose runs had their own cutoff and k-meshes, with no correction. The electrons' responses are plain r²SCAN's. The spectrum is of independent electrons on a finer mesh, with the empty bands raised by HSE06's shift. Tauc's line is fitted where α is 100,000 to 400,000 per cm. The index is at 1550 nm, from that spectrum alone. The index leaves out the defects' absorption, below the Tauc gap or under 0.25 eV in r²SCAN. A nearly gapless cell's index can be a fifth from the others'.", "check_against_measurements": {"summary": "Against measurements on chalcogenide films and glasses, this method's mean error, and its root-mean-square error in a change, were: density 3% low and 4% (32 cases, and 1 with no value); Young's modulus 14% low and 20% (32 cases); index 7% high and 11% (18 cases); dielectric constant κ 4% high and 24% (8 cases, and 2 with no value); Tauc gap 22% low and 29% (27 cases). Over amorphous materials of all sorts, they were 1% high and 2% for 50 bond lengths, and 1% high and 13% for 53 coordination numbers. Between like materials the Tauc gap did no better than predicting no change. There were too few cases to judge dielectric constant κ. No formation energy or thermal conductivity was compared.", "properties": {"density": {"bar": "met", "least_change_taken_as_resolved": "10%"}, "Young's modulus": {"bar": "missed, with an error in a change of 20%, against a bar of 13% and 44% for predicting no change", "least_change_taken_as_resolved": "22%"}, "refractive index": {"bar": "missed, with an error in a change of 11%, against a bar of 3.5% and 22% for predicting no change", "least_change_taken_as_resolved": "13%"}, "mean bond length": {"bar": "missed, with an error in a change of 2.7% among films, against a bar of 2% and 22% for predicting no change", "least_change_taken_as_resolved": "4%"}, "mean coordination number": {"bar": "missed, with an error in a change of 13% (15% among films), against a bar of 10% and 69% for predicting no change", "least_change_taken_as_resolved": "17%"}}, "failed": {"Tauc gap, between like materials": "an error in a change of 29%, against a bar of 9% and 24% for predicting no change"}}, "atoms_in_the_cell": {"Ge": 20, "S": 16, "Se": 64}, "density_g_per_cm3": 3.837, "youngs_modulus_gpa": 12.716, "mean_coordination": 2.4, "mean_bond_length_angstrom": 2.332, "formation_energy_ev_per_atom": -0.114, "static_dielectric_constant": 6.714, "refractive_index": 2.356, "tauc_gap_ev": 1.804, "bulk_modulus_gpa": 11.636, "shear_modulus_gpa": 4.824, "electronic_dielectric_constant": 5.523, "hse06_gap_between_levels_at_gamma_ev": 2.253, "failures": [], "structure_from_the_learned_potential": {"cubic_cell_side_angstrom": 14.483, "positions_angstrom": {"Ge": [[0.714, 1.194, 9.224], [1.665, 11.791, 0.144], [2.032, 0.025, 6.805], [12.366, 9.379, 6.846], [4.473, 5.109, 14.451], [0.728, 7.165, 7.845], [7.301, 10.983, 3.687], [1.207, 13.226, 3.435], [2.056, 4.605, 8.766], [9.09, 10.918, 6.544], [13.063, 10.513, 13.803], [6.335, 12.287, 8.814], [8.078, 5.861, 9.515], [11.147, 5.36, 11.515], [11.342, 8.086, 13.409], [5.206, 5.166, 11.57], [7.032, 9.326, 0.452], [10.254, 3.547, 8.715], [5.596, 0.126, 6.506], [5.902, 10.697, 11.986]], "S": [[8.406, 3.705, 9.979], [12.713, 6.493, 12.61], [4.988, 12.541, 7.065], [0.933, 5.121, 6.901], [0.19, 1.283, 7.041], [10.184, 9.106, 7.227], [5.548, 8.919, 13.298], [8.307, 11.08, 14.354], [7.25, 14.134, 14.083], [7.191, 10.091, 5.729], [3.38, 5.882, 12.656], [1.113, 3.163, 10.19], [9.197, 7.341, 13.445], [11.306, 7.431, 4.172], [4.416, 12.366, 12.376], [10.088, 4.159, 13.145]], "Se": [[9.672, 0.732, 6.462], [7.931, 5.969, 7.169], [13.226, 11.579, 7.168], [9.981, 4.898, 6.754], [10.9, 1.297, 8.347], [1.437, 11.107, 2.404], [4.008, 8.02, 7.089], [0.307, 13.686, 14.133], [4.785, 7.262, 5.051], [1.772, 6.664, 9.914], [8.482, 7.526, 1.05], [10.151, 12.221, 4.842], [12.882, 8.933, 4.535], [8.926, 3.924, 2.511], [14.414, 4.731, 0.979], [6.182, 3.772, 4.916], [5.756, 9.754, 2.397], [4.189, 4.955, 4.963], [11.432, 2.446, 13.328], [4.313, 4.022, 8.295], [11.655, 9.969, 11.99], [2.696, 0.302, 2.419], [4.573, 1.781, 13.436], [9.592, 10.774, 3.069], [6.061, 6.88, 10.19], [12.014, 12.086, 9.122], [13.477, 0.555, 10.743], [13.633, 12.7, 10.692], [5.458, 10.26, 9.7], [12.142, 5.418, 3.886], [10.046, 1.84, 2.887], [9.926, 7.085, 10.382], [2.722, 7.947, 0.943], [4.003, 12.252, 0.057], [12.836, 12.633, 0.368], [12.082, 5.154, 1.577], [7.129, 0.132, 4.692], [9.378, 14.286, 14.456], [6.873, 1.87, 13.745], [6.162, 14.26, 10.141], [6.621, 4.878, 13.456], [11.152, 1.854, 4.904], [12.252, 8.941, 0.914], [12.98, 7.685, 8.378], [1.322, 7.641, 2.787], [8.24, 11.052, 12.14], [12.247, 4.06, 9.905], [6.675, 3.397, 2.596], [1.849, 8.903, 6.696], [6.825, 1.104, 8.304], [3.71, 1.365, 5.83], [1.584, 2.067, 3.506], [1.815, 12.477, 5.608], [2.474, 14.1, 9.091], [10.35, 0.574, 12.426], [8.686, 12.293, 8.439], [1.205, 5.297, 2.801], [4.754, 3.15, 10.414], [0.86, 10.078, 13.221], [6.131, 13.017, 3.311], [3.607, 3.017, 0.718], [13.954, 1.781, 2.55], [13.499, 14.189, 3.64], [4.643, 6.767, 1.628]]}}, "structure_relaxed_by_dft": {"cubic_cell_side_angstrom": 14.483, "positions_angstrom": {"Ge": [[0.708, 1.216, 9.187], [1.666, 11.765, 0.138], [2.021, 14.471, 6.776], [12.499, 9.533, 6.895], [4.459, 5.051, 0.039], [0.89, 7.279, 7.87], [7.371, 10.959, 3.698], [1.159, 13.116, 3.461], [2.12, 4.621, 8.706], [9.152, 10.854, 6.556], [13.062, 10.517, 13.743], [6.344, 12.234, 8.786], [8.023, 5.888, 9.565], [11.102, 5.356, 11.541], [11.278, 8.107, 13.406], [5.147, 5.093, 11.614], [6.989, 9.322, 0.449], [10.216, 3.594, 8.719], [5.627, 0.109, 6.457], [5.86, 10.67, 11.974]], "S": [[8.371, 3.722, 9.991], [12.675, 6.514, 12.616], [5.068, 12.493, 6.965], [1.026, 5.26, 6.844], [0.174, 1.25, 7.0], [10.341, 9.088, 7.245], [5.466, 8.918, 13.328], [8.287, 11.05, 14.307], [7.245, 14.091, 13.975], [7.284, 9.977, 5.715], [3.323, 5.79, 12.739], [1.079, 3.216, 10.107], [9.147, 7.328, 13.48], [11.442, 7.761, 4.088], [4.417, 12.373, 12.393], [10.081, 4.145, 13.192]], "Se": [[9.409, 0.889, 6.443], [7.897, 6.031, 7.212], [13.111, 11.827, 7.183], [9.978, 5.012, 6.803], [10.802, 1.351, 8.262], [1.405, 11.023, 2.378], [4.216, 8.034, 7.04], [0.33, 13.668, 14.098], [4.777, 7.206, 4.941], [1.913, 6.669, 9.912], [8.44, 7.538, 1.089], [10.14, 12.242, 4.872], [13.114, 9.106, 4.607], [8.969, 3.791, 2.341], [14.205, 5.065, 0.76], [6.391, 3.866, 4.879], [5.741, 9.806, 2.416], [4.303, 4.868, 5.001], [11.451, 2.444, 13.379], [4.371, 3.967, 8.286], [11.603, 9.974, 11.95], [2.615, 0.217, 2.456], [4.522, 1.778, 13.434], [9.649, 10.823, 3.044], [5.957, 6.823, 10.22], [11.99, 12.189, 9.216], [13.49, 0.622, 10.754], [13.653, 12.769, 10.75], [5.395, 10.238, 9.678], [12.14, 5.667, 3.915], [10.025, 1.685, 2.786], [9.902, 7.091, 10.399], [2.714, 7.89, 1.194], [4.006, 12.217, 0.07], [12.842, 12.631, 0.321], [11.919, 5.204, 1.673], [7.054, 0.269, 4.543], [9.346, 14.247, 14.452], [6.85, 1.83, 13.663], [6.145, 14.205, 10.102], [6.602, 4.837, 13.483], [11.032, 1.779, 4.862], [12.238, 8.979, 0.891], [13.217, 7.964, 8.527], [1.377, 7.394, 3.027], [8.206, 10.996, 12.096], [12.216, 4.068, 9.929], [6.694, 3.384, 2.525], [2.09, 9.008, 6.775], [6.897, 1.024, 8.275], [3.706, 1.319, 5.79], [1.475, 1.986, 3.527], [1.817, 12.397, 5.632], [2.471, 14.116, 9.076], [10.434, 0.551, 12.462], [8.702, 12.134, 8.512], [1.037, 5.087, 2.634], [4.688, 3.088, 10.433], [0.861, 10.075, 13.169], [6.171, 12.97, 3.308], [3.633, 2.934, 0.803], [13.83, 1.636, 2.639], [13.454, 14.082, 3.784], [4.716, 6.739, 1.67]]}}, "run_times": ["melt and quench on a learned NEP in LAMMPS, and an anneal on PET-MAD-S 1.6, 6 runs (100 atoms): 691 to 815 s each on 4 vCPUs (Intel Xeon).", "r²SCAN+rVV10 relaxation in VASP, 6 runs (100 atoms): 413 to 11,619 s each on 16 vCPUs (AMD EPYC, Intel Xeon).", "r²SCAN response to a field in VASP, 3 runs (100 atoms): 1,958 to 2,922 s each on 16 vCPUs (AMD EPYC).", "r²SCAN+rVV10 force constants in VASP, 3 runs (100 atoms): 510 to 875 s each on 16 vCPUs (AMD EPYC, Intel Xeon).", "r²SCAN+rVV10 elastic constants in VASP, 6 runs (100 atoms): 1,090 to 2,081 s each on 16 vCPUs (AMD EPYC, Intel Xeon).", "HSE06 levels in VASP, 4 runs (100 atoms): 179 to 2,008 s each on 16 vCPUs (AMD EPYC, Intel Xeon).", "r²SCAN optical spectrum in VASP, 4 runs (100 atoms): 537 to 2,023 s each on 16 vCPUs (AMD EPYC, Intel Xeon).", "r²SCAN response to a field in VASP, with no result: 118 s on 16 vCPUs (Intel Xeon)."]}